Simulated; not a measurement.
{"formula": "BaZrO3", "space_group": "R-3c", "property": "point defect", "of": {"defect": "N on O's site"}, "method": {"name": "HSE06 supercell at one k-point, with the atoms held where r²SCAN left them after a search in PBEsol, and corrected for its size", "program": "VASP 6.6.1, with our DFT code for the band gap and the permittivities, and pydefect 0.10.1 for the correction"}, "notes": ["Charges from +3 to −1 were calculated, in a supercell of 60 atoms whose images lie 10.3 Å apart. There, at one mean-value k-point, away from Γ, VASP relaxed 19 defect structures with PBEsol, and then, with r²SCAN, the best at each charge that the defect held. A relaxation stops, often at its first step in the second functional, once it is predicted to gain under 4 meV more in the first or 8 meV in the second, and that gain is counted. One that runs out of steps may have up to 50 meV left. The size correction (after Kumagai and Oba) uses a static permittivity of 53 to 54 by axis.", "The remaining notes are on the crystal's structure and ground state.", "The gap in r²SCAN is typically 20 to 30% too narrow, by our tests."], "caution": "Some of these results are doubtful; see the notes after them.", "values": {"host_band_gap_eV": 4.7, "stable_charges": [3, 2, 0, -1], "further_charges_may_be_stable": true, "transition_levels": [{"charges": "+3/+2", "above_valence_band_eV": 1.2, "below_conduction_band_eV": 3.51}, {"charges": "+2/0", "above_valence_band_eV": 1.58, "below_conduction_band_eV": 3.12}, {"charges": "0/-1", "above_valence_band_eV": 1.9, "below_conduction_band_eV": 2.8}]}, "structure": {"cell": {"a": 5.947, "c": 14.564}, "sites": [["Ba", "6a", 0, 0, 0.25], ["Zr", "6b", 0, 0, 0], ["O", "18e", 0.4921, 0, 0.25]], "relaxed_in": "r²SCAN", "starting_structure": "a calculated one from the Open Quantum Materials Database"}, "ground_state": {"method": "r²SCAN", "program": "our DFT code", "energy_above_hull_meV_per_atom": 0, "magnetic_order": "none"}, "notes_on_the_results": {"notes": ["VASP then ran HSE06 on five of the defect's structures and on the perfect cell, with the atoms held. Those are the states that were stable in r²SCAN or might become so, and the hybrid hasn't tested any other charge. The valence-band top is the perfect cell's highest level, moved by r²SCAN's step from its k-point to the true top, and the gap of 4.7 eV is HSE06's by our DFT code.", "As the Fermi level rises through the gap, the defect's charge goes from +3 to +2, then 0, then −1. (+3/+2) lies 1.20 eV above the valence-band top and 3.51 eV below the conduction-band bottom. (+2/0) lies 1.58 eV above the valence-band top and 3.12 eV below the conduction-band bottom. It takes more than one electron at once (negative U), and there the charge +1 lies 0.16 eV higher. (0/−1) lies 1.90 eV above the valence-band top and 2.80 eV below the conduction-band bottom.", "Counting from the valence-band top, the study from r²SCAN's energies, in the same gap, has (+3/+2) at 1.32 eV; (+2/+1) at 1.44 eV; (+1/0) at 1.47 eV; (0/−1) at 1.93 eV.", "At a charge of −1, it has 2 Zr at 2.04 Å and 2 Ba at 2.86 to 3.05 Å, where O had 2 Zr at 2.10 Å and 2 Ba at 2.93 to 3.02 Å. At a charge of 0, with one unpaired electron and 73% of the atoms' spin on one N, it has 2 Zr at 2.16 Å and 4 Ba at 2.91 to 3.06 Å, where O had 2 Zr at 2.10 Å and 4 Ba at 2.93 to 3.02 Å. At a charge of +2, with one unpaired electron and 86% of the atoms' spin on one N and one O, it has 1 O at 1.38 Å, 2 Zr at 2.23 to 2.30 Å and 1 Ba at 3.07 Å, where O had 2 Zr at 2.10 Å and 1 Ba at 2.93 Å, and one O atom has moved 1.6 Å towards the defect's site. At a charge of +3, with two unpaired electrons and 86% of the atoms' spin on one N and one O, it has 1 O at 1.28 Å and 1 Ba at 2.97 Å, where O had 2 Zr at 2.10 Å and 1 Ba at 2.93 Å (of which 2 Zr are now 2.38 Å away), and lies 0.4 Å off the site, and one O atom has moved 1.5 Å towards the defect's site.", "At a charge of +3, HSE06 leaves a force of 1.4 eV/Å, net of any in the perfect cell, on an atom, so that state might gain up to some tenths of an eV by relaxing.", "No charge more positive than +3 was calculated, though it may reach one, so a level may be missing. Each charge's spin was chosen at a k-point that splits degenerate levels, and in PBEsol unless another came close there, so a higher one may be the true one. Only the nearest neighbours are listed, so longer bonds may be left out.", "HSE06 often makes so wide a gap too narrow, by a few tenths of an eV or, in the widest, by over 2 eV, so levels may lie further from one edge or both than is given, and one just inside the true gap may be missed.", "The remaining notes are on the crystal's structure and ground state.", "The crystal's structure is within 0.1 Å of space group Pm-3m."], "on_the_method": {"known_error": "Only two deep acceptors' levels were checked, which were 0.06 and 0.13 eV deeper than measured."}}, "run_times": {"this_property": ["Our DFT code, r²SCAN single point, 2 runs (10 atoms): 6 s (4×4×4 k-mesh) and 10 s (7×7×7 k-mesh) on 4 vCPUs (AMD EPYC).", "Our DFT code, HSE06 single point (10 atoms, 50 k-points): 11 s on 16 vCPUs (AMD EPYC).", "Our DFT code, r²SCAN single point with band energies (10 atoms, 5×5×5 k-mesh, bands at 4 k-points): 7 s on 4 vCPUs (AMD EPYC).", "Our DFT code, r²SCAN DFPT Γ-point phonons, permittivity and Born charges with their ground state (10 atoms, 4×4×4 k-mesh, further k-points of its own for the field's response): 14 s on 16 vCPUs (AMD EPYC).", "pydefect, finite-size charge corrections, 25 runs: 2 to 3 s each on 4 vCPUs (AMD EPYC), summing to 57 s.", "Its runs, timed or not, include those on the perfect crystal, and the semilocal search for the defect's structures."]}}